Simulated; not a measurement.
{"property": "adsorption energy", "adsorbate": "GaMe3", "adsorbate_name": "trimethylgallium", "adsorbate_formula": "C3H9Ga", "surface": "W(110), with half a layer of O in threefold hollows (2×1)", "series": ["Adsorption of the compounds MMe3 on W(110), with half a layer of O in threefold hollows (2×1), changing the central atom M", "Adsorption of GaMe3 on metals with adsorbed O, changing the metal, with its usual cover of O"], "definition": "The energy of the slab with one adsorbate, less those of the relaxed clean slab and the free adsorbate, so that a negative one means binding. It has no zero-point, thermal or spin–orbit term.", "method": "Plane-wave PAW DFT, with a dipole correction and Gaussian smearing of 0.2 eV, extrapolated to none. r²SCAN+rVV10 relaxed the slabs at a cutoff of 570 eV with a Γ-centred 3×3 mesh. rev-vdW-DF2 and vdW-DF2 each relaxed the lowest structure and its references again, with no search of its own (so a looser form may be lower in it) and with the slab scaled to its own lattice, at 510 eV (570 for vdW-DF2). The free adsorbate is in a box, at Γ with 0.01 eV of smearing, relaxed from a conformer that the learned potential OrbMol chose. The DFT code's cutoffs are the middle of a smooth edge, and its single points have its search for lower electronic states. The slab's runs have no spin.", "slab": "The slab was cut from the bulk crystal, with 4 atomic layers. The lowest 2 are held at the bulk's places. Its cell has 64 W and 8 O, and one adsorbate on one side, which is 0.88 per nm².", "search": "The learned potential PET-MAD with D3 and another learned potential proposed poses from 240 starts and 48 further moves. DFT took a few steps in 13 trials, and went on to relax 7. The search was for the whole molecule, and didn't look for its reactions, whose products may lie much lower. Starts were put in contact, so a barrier may lie between the gas and a structure here.", "known_errors": "This sort of face wasn't checked against measurements. On others r²SCAN+rVV10 mostly bound small adsorbates too strongly, with mean errors of 23% for atoms, radicals and CO on bare metals, 31% for other molecules there and 41% on bare conducting compounds. Against the RPA on its own structures, on Cu, Ru, Mo and TiN, r²SCAN+rVV10 bound molecules more strongly by 0.42 eV on average (44%, in 38 cases), and atoms and radicals by 0.45 eV (12%, in 17). rev-vdW-DF2 did so by 21% and 13%. In 70 random cases, two searches that were at least as thorough as this one differed by over 0.05 eV in five (by up to 1.2 eV, or about 50%), and in a sixth only one of them found a minimum with the molecule whole. So a lower structure is missed in a few per cent or more. In 25 cases, 1.3 to 2 times the area moved the energy by 0.02 eV on average (1%), and 0.19 at most. On ten metallic faces two more held layers moved CO's and O's energies by 0.06 eV on average (2%), and by 0.13 at most.", "adsorption_energy_eV": {"r²SCAN+rVV10": -0.83, "rev-vdW-DF2": -0.64, "vdW-DF2": -0.62}, "agreement": "The 3 functionals agree on the sign. They span 0.21 eV, or 25% of r²SCAN+rVV10's value.", "lower_product_from_another_start": {"about": "So in r²SCAN+rVV10 the whole adsorbate is at best metastable. The barrier to this wasn't calculated and may be high, and other products may lie lower.", "binding": "It is split into C2H6Ga (bonded to the surface's W) and CH3 (bonded to the surface's W). Within the adsorbate 1 Ga–C bond opened.", "energy_from_the_same_zero_eV": {"r²SCAN+rVV10": -1.78, "rev-vdW-DF2": -1.54, "vdW-DF2": -0.87}}, "log10_of_the_desorption_rate_per_s": {"about": "Only an estimate, which takes the binding energy for the barrier. Its prefactor of 1e16 per second is assumed, and could be off by two or three powers of ten. Each 0.1 eV of error in the energy is about another, and r²SCAN+rVV10 mostly binds too strongly, so the true rate is probably higher, and may lie outside the range. A reaction may come first.", "150 °C": {"r²SCAN+rVV10": 6, "range_over_the_functionals": [6, 9]}, "300 °C": {"r²SCAN+rVV10": 9, "range_over_the_functionals": [9, 11]}}, "in_r²SCAN+rVV10": {"geometry": {"about": "A bond here is a distance within 0.4 Å of the sum of two covalent radii, or 0.3 Å with H.", "binding": "Its Ga is bonded to 1 O of the surface.", "bonds_to_the_surface": {"adsorbate Ga (which had bonds to 3 C) to surface O (which had bonds to 3 W)": {"ang": [2.26], "bond_index_ICOBI": [0.27]}}, "height_of_its_lowest_Ga_over_the_outermost_O_ang": 2.27, "its_most_changed_bonds_free_and_adsorbed_ang": {"Ga–C": [[1.96, 1.983], [1.96, 1.975], [1.96, 1.971]]}, "angles_free_and_adsorbed_deg": {"at its bonded Ga": [[119.9, 120.0, 120.1], [114.3, 119.9, 121.6]]}, "largest_move_in_the_slab_but_for_H_ang": {"O": 0.05}, "shortest_distance_to_its_periodic_images_ang": 6.31}, "parts_of_the_energy_eV": {"straining_the_slab": 0.02, "straining_the_adsorbate": 0.1, "between_its_periodic_images_without_the_slab": 0.0, "joining_the_two_in_those_shapes": -0.95}, "rVV10's_term_within_the_whole_eV": -0.46, "bader_charges_e": {"net_on_the_adsorbate's_atoms": -0.01, "at_its_closest_bonds_before_and_after": {"adsorbate Ga (which had bonds to 3 C)": [1.31, 1.37], "surface O (which had bonds to 3 W)": [-1.14, -1.21]}}, "dipole_of_the_free_adsorbate_debye": 0.0, "work_function_clean_and_covered_eV": [5.13, 5.26], "other_relaxed_structures": [{"binding": "Its Ga is near enough to the surface's O for a long or partial bond.", "closest_bonds": ["adsorbate Ga (which had bonds to 3 C) to surface O (which had bonds to 3 W), 2.28 Å"], "energy_from_the_same_zero_eV": -0.81}, {"binding": "1 of its C is bonded to 1 W of the surface; 1 of its H is bonded to 1 W of the surface; its Ga is bonded to 1 O of the surface.", "closest_bonds": ["adsorbate C (which had bonds to 1 Ga and 3 H) to surface W (which had 1 O among its neighbours), 2.38 Å", "adsorbate H (which had bonds to 1 C) to surface W (which had 1 O among its neighbours), 2.06 Å"], "energy_from_the_same_zero_eV": -0.77}], "structure": {"about": "In Å, from the slab's nearest atom, with z along the outward normal.", "cell_ang": [[10.951, 0.0, 0.0], [-3.65, 10.325, 0.0], [0.0, 0.0, 29.0]], "adsorbate": ["Ga 0.01 0.31 2.23", "C 1.05 -1.28 2.76", "H 1.21 -1.22 3.84", "H 2.03 -1.30 2.29", "H 0.53 -2.22 2.55", "C -1.96 0.28 2.34", "H -2.36 -0.64 1.89", "H -2.42 1.14 1.83", "H -2.31 0.30 3.38", "C 1.03 2.01 2.31", "H 0.43 2.90 2.12", "H 1.45 2.10 3.32", "H 1.89 2.01 1.63"], "nearest_atoms_of_the_slab": ["O 0.00 0.00 0.00", "O -0.94 2.59 -0.06", "O 0.89 -2.58 -0.05", "W -2.37 1.75 -1.23", "W 3.11 1.76 -1.23", "W 0.49 1.66 -1.18", "O 4.54 2.58 -0.04", "W -1.46 -0.82 -1.23", "O -4.58 -2.58 -0.04", "W -4.08 -0.93 -1.18", "W 1.40 -0.93 -1.18", "W -0.42 4.23 -1.18", "W 2.20 4.34 -1.23", "O -5.50 0.00 -0.04", "O -1.84 5.17 -0.05"]}}, "as_the_other_functionals_relaxed_it": {"rev-vdW-DF2": {"lattice_longer_by_percent": 0.3, "binding": "Its Ga is near enough to the surface's O for a long or partial bond.", "distance_from_its_Ga_to_O_ang": 2.37}, "vdW-DF2": {"lattice_longer_by_percent": 2.7, "binding": "Its Ga is near enough to the surface's O for a long or partial bond.", "distance_from_its_Ga_to_O_ang": 2.57}}, "orbital_levels_from_the_vacuum_eV": {"about": "An empty level within 1.2 eV of the vacuum is left out.", "r²SCAN+rVV10": {"free_adsorbate": {"highest_filled": -6.41}}}, "runs_below": "They are those on the slab with its adsorbate, and any that ran out of memory. The references' had like inputs, and are left out with their warnings. The first steps were stopped after six on purpose, which the DFT code can call a failure.", "run_times": ["relaxations with a learned potential, and not DFT (85 atoms): 32 s on one shared H100.", "search for poses with the learned potential PET-MAD-S 1.6.0 and D3 (85 atoms): 674 s on 16 vCPUs (Intel Xeon).", "r²SCAN+rVV10 first steps from several poses in the DFT code, 4 runs (85 atoms): 924 to 3,375 s each on 8 vCPUs (AMD EPYC, Intel Xeon).", "r²SCAN+rVV10 relaxation, 6 runs (85 atoms): 294 to 2,146 s each on 8 vCPUs (AMD EPYC, Intel Xeon).", "r²SCAN+rVV10 single point, 4 runs (85 atoms): 189 to 431 s each on 16 vCPUs (AMD EPYC).", "run in the DFT code that needed more memory, 3 runs: 104 to 581 s each on 8 vCPUs (AMD EPYC, Intel Xeon).", "rev-vdW-DF2 relaxation, 2 runs (85 atoms): 857 to 898 s each on 8 vCPUs (AMD EPYC).", "rev-vdW-DF2 single point, 2 runs (85 atoms): 61 to 68 s each on 16 vCPUs (AMD EPYC).", "vdW-DF2 relaxation, 2 runs (85 atoms): 618 to 1,118 s each on 16 vCPUs (AMD EPYC, Intel Xeon).", "vdW-DF2 single point, 2 runs (85 atoms): 85 to 120 s each on 16 vCPUs (AMD EPYC, Intel Xeon)."]}